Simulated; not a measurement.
{"formula": "Ba4CuAu", "space_group": "P2_1/c", "property": "electric field gradients and quadrupole couplings", "method": {"name": "r²SCAN", "program": "dft", "known_error": "These runs use's own PAW data, which differ from the ground state's."}, "notes": ["The gradients are for atoms at rest. Vzz is the tensor's principal value of largest size. A coupling is the size of eQVzz/h, for the isotope's tabulated quadrupole moment Q (Stone, IAEA, INDC(NDS)-0833, 2021). A site's number counts its element's sites in the structure's order.", "Spin–orbit coupling is left out, which can move the gradients at and beside Au. In our tests it moved some heavy elements' by next to nothing, and Bi's in Bi₂Se₃ by over half."], "caution": "Some of these results are doubtful; see the notes after them.", "values": {"sites": {"Ba1": {"Vzz_1e21_V_per_m2": 5.52, "asymmetry": 0.75, "isotope": "137Ba", "quadrupole_coupling_size_MHz": 31.5, "highest_NQR_line_MHz": 17.2}, "Ba2": {"Vzz_1e21_V_per_m2": 5.95, "asymmetry": 0.83, "isotope": "137Ba", "quadrupole_coupling_size_MHz": 33.9, "highest_NQR_line_MHz": 18.8}, "Cu": {"Vzz_1e21_V_per_m2": -0.88, "asymmetry": 0.47, "isotope": "63Cu", "quadrupole_coupling_size_MHz": 4.66, "highest_NQR_line_MHz": 2.41}, "Au": {"Vzz_1e21_V_per_m2": -4.61, "asymmetry": 0.44, "Vzz_axis": "towards a neighbouring Ba", "isotope": "197Au", "quadrupole_coupling_size_MHz": 61.0, "highest_NQR_line_MHz": 31.5}}}, "structure": {"cell": {"a": 9.216, "b": 7.71, "c": 9.219, "beta": 116.99}, "sites": [["Ba", "4e", 0.1547, 0.2158, 0.3418], ["Ba", "4e", 0.3419, 0.7126, 0.6544], ["Cu", "2a", 0, 0, 0], ["Au", "2d", 0.5, 0, 0.5]], "relaxed_in": "r²SCAN", "starting_structure": "a calculated one from the Alexandria database"}, "ground_state": {"method": "r²SCAN", "program": "dft", "energy_above_hull_meV_per_atom": 52, "magnetic_order": "none"}, "notes_on_the_results": {"notes": ["By Löwdin's projections in the DFT code, Au's d orbitals hold 9.69 electrons, and dxy + dx²−y² − (dxz + dyz)/2 − dz² is 0.00, with z along the axis of Vzz. These counts move charge from anions to cations, so they compare only between sites with like neighbours, and to about 0.03 electron. A positive imbalance makes Vzz more positive, but uneven p orbitals, which aren't counted, often outweigh it.", "The gradient at Au is less sure than the known error says. Those of linear gold(I) were 11 to 38% too small, and those of square-planar gold(III) up to 1.9 mm/s off, most of all where the measured one is near zero.", "At Ba1, Ba2 and Cu, a coarser mesh of k-points may change the gradient by up to a quarter, or by 0.04 × 10²¹ V/m² where it is small.", "Where the asymmetry is near 1, Vzz's sign and axis say little."]}, "run_times": {"this_property": ["r²SCAN single point with electric field gradients (12 atoms, 320 k-points): 3.0 min on 4 vCPUs (Intel Xeon).", "r²SCAN single point with electric field gradients on a coarser k-mesh as a check (12 atoms, 160 k-points): 37 s on 4 vCPUs (Intel Xeon).", "r²SCAN single point (12 atoms, 160 k-points): 30 s on 16 vCPUs (AMD EPYC).", "Together these used 22 vCPU-minutes."]}}